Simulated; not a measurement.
{"formula": "SrAu2Sb2", "space_group": "P2_1/m", "property": "electric field gradients and quadrupole couplings", "method": {"name": "r²SCAN+rVV10", "program": "dft", "known_error": "These runs use's own PAW data, which differ from the ground state's."}, "notes": ["The gradients are for atoms at rest. Vzz is the tensor's principal value of largest size. A coupling is the size of eQVzz/h, for the isotope's tabulated quadrupole moment Q (Stone, IAEA, INDC(NDS)-0833, 2021). A site's number counts its element's sites in the structure's order.", "Spin–orbit coupling is left out, which can move the gradients at and beside Au and Sb. In our tests it moved some heavy elements' by next to nothing, and Bi's in Bi₂Se₃ by over half."], "caution": "Some of these results are doubtful; see the notes after them.", "structure": {"cell": {"a": 4.868, "b": 4.617, "c": 11.288, "beta": 91.14}, "sites": [["Sr", "2e", 0.2184, 0.25, 0.2408], ["Au", "2e", 0.2389, 0.25, 0.6419], ["Au", "2e", 0.8226, 0.25, 0.003], ["Sb", "2e", 0.3219, 0.25, 0.8749], ["Sb", "2e", 0.7444, 0.25, 0.5037]], "relaxed_in": "r²SCAN+rVV10", "starting_structure": "a calculated one, made by putting other elements into a structure from the Materials Project or the Crystallography Open Database and relaxing it with the learned potential PET-OMat"}, "values": {"sites": {"Sr": {"Vzz_1e21_V_per_m2": 0.59, "asymmetry": 0.42, "isotope": "87Sr", "quadrupole_coupling_size_MHz": 4.33, "highest_NQR_line_MHz": 0.712}, "Au1": {"Vzz_1e21_V_per_m2": -14.5, "asymmetry": 0.31, "Vzz_axis": "towards a neighbouring Sb", "isotope": "197Au", "quadrupole_coupling_size_MHz": 192, "highest_NQR_line_MHz": 97.7}, "Au2": {"Vzz_1e21_V_per_m2": -4.43, "asymmetry": 0.6, "Vzz_axis": "along b", "isotope": "197Au", "quadrupole_coupling_size_MHz": 58.5, "highest_NQR_line_MHz": 31.0}, "Sb1": {"Vzz_1e21_V_per_m2": -5.73, "asymmetry": 0.29, "isotope": "121Sb", "quadrupole_coupling_size_MHz": 75.3, "highest_NQR_line_MHz": 22.2}, "Sb2": {"Vzz_1e21_V_per_m2": -22.2, "asymmetry": 0.3, "isotope": "121Sb", "quadrupole_coupling_size_MHz": 292, "highest_NQR_line_MHz": 86.1}}}, "ground_state": {"method": "r²SCAN+rVV10", "program": "dft", "energy_above_hull_meV_per_atom": 43, "magnetic_order": "none"}, "notes_on_the_results": {"notes": ["By Löwdin's projections in the DFT code, Au1's d orbitals hold 9.65 electrons, and dxy + dx²−y² − (dxz + dyz)/2 − dz² is +0.02, with z along the axis of Vzz; Au2's d orbitals hold 9.69 electrons, and dxy + dx²−y² − (dxz + dyz)/2 − dz² is +0.01, with z along the axis of Vzz. These counts move charge from anions to cations, so they compare only between sites with like neighbours, and to about 0.03 electron. A positive imbalance makes Vzz more positive, but uneven p orbitals, which aren't counted, often outweigh it.", "The gradient at Au1 and Au2 is less sure than the known error says. Those of linear gold(I) were 11 to 38% too small, and those of square-planar gold(III) up to 1.9 mm/s off, most of all where the measured one is near zero.", "At Sr, Sb1 and Sb2, a coarser mesh of k-points may change the gradient by up to a quarter, or by 0.04 × 10²¹ V/m² where it is small."]}, "run_times": {"this_property": ["r²SCAN+rVV10 single point with electric field gradients (10 atoms, 1,560 k-points): 48 s on 16 vCPUs (Intel Xeon).", "r²SCAN+rVV10 single point with electric field gradients on a coarser k-mesh as a check (10 atoms, 720 k-points): 1.8 min on 4 vCPUs (Intel Xeon).", "r²SCAN+rVV10 single point (10 atoms, 360 k-points): 21 s on 16 vCPUs (AMD EPYC).", "Together these used 25 vCPU-minutes."]}}